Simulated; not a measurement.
{"series": "H at one Si vacancy (at Si143, a vacancy of Si) in a stack of Si₀.₅Ge₀.₅ on Si(001), by the number of passivating atoms", "what_changes": "the number of passivating atoms", "about": "These values are gathered from the members' own records, and the series may have further members that aren't given here. A pair of members is compared in the methods that have both. The methods disagree on it if two put it in opposite orders, each by more than any stated margin, and it's otherwise too close to tell if one is within that margin. Signs are counted likewise. A percentage is null where the mean size is within the margin. Agreement between methods doesn't show that they're right.", "quantities": [{"quantity": "the binding energy against the free atoms or radicals, in eV, with the Fermi level at mid-gap in Si₀.₅Ge₀.₅", "methods_and_checks": ["Plane-wave PAW DFT, with waves that fade out about a cutoff of 510 eV and end at 561, the one k-point (¼, ¼, ¼) and 0.01 eV of Gaussian smearing. The meta-GGA r²SCAN and the screened hybrid HSE06 each relaxed all the atoms, at a fixed lattice. The learned potential PET-MAD proposed the forms. Each defect is in its lowest held charge, and a group such as OH is whole unless a note says otherwise. A layer's band edges are calculated apart, in the same functional on a k-mesh, and lined up by the potential at its inner atoms. They are the bulk material's, and lack a thin layer's confinement, though a monolayer's are those of the lone sheet. A crystal's have r²SCAN's shift from spin–orbit coupling, which nothing else has, and a glass's lie in the tails of its bands. Against 10 measured activation energies of H₂'s reaction with dangling bonds and of the H's loss, with zero-point terms, HSE06 was 0.35 eV off on average (16% of their size). That missed our marks, but beat predicting no change between like cases. The others' mean misses were: HISS 0.36 eV (17%), r²SCAN 0.39 eV (18%). At the Si and Ge of a channel, its barriers counted from H₂ in the gas were on average 0.33 eV too low (21%), and its energies to free an H atom 0.48 eV too high (18%). Some of the measured barriers count from H₂ dissolved in the oxide, which could move that first error by 0.1 eV (6%) either way. Those are all in Si, SiGe, SiC or SiO₂, and no other material's, passivant's or step's energy was checked. r²SCAN's anharmonic X–H stretches were on average 2.6% from 12 measured ones, some of them on free surfaces. That failed our check, as it did no better between like cases than predicting no change. Against 10 measured levels of dangling bonds at Si and SiC under SiO₂, HSE06 was 0.58 eV off on average (28% of the gap). That failed our check, as it did no better between like cases than predicting no change. On Si its +1/0 levels were on average 0.31 eV too low (28%), and its 0/−1 levels 0.13 eV too high (12%). On SiC those of a C adatom over a second-layer C, which may not be the measured centre, were 2.01 eV too high (62%). Against 46 measured levels of main-group defects in bulk crystals, placed in the middle of such stacks' channels, HSE06 gave a value for 43, and was 0.13 eV off on average (7% of the gap). That missed our marks, but beat predicting no change between like cases. Against 24 measured levels of transition metals placed likewise, HSE06 was 0.18 eV off on average (13% of the gap). That passed our check. Against 7 measured valence offsets of heterojunctions, HSE06 was 0.12 eV off on average (23% of their size). That missed our marks, but beat predicting no change between like cases. HSE06's isotropic hyperfine couplings were a median of 22% from 9 measured ones. That missed our marks, but beat predicting no change between like cases. For Si₀.₅Ge₀.₅ on Si(001), the HSE06 barrier for holes from Si₀.₅Ge₀.₅ into Si, as a mean over its interfaces, is 0.15 eV (42%) over one laboratory's measurement."], "members": [{"member": "H", "note": "At mid-gap HSE06 has the charge −2 when bare, and −1 with the passivant. Bare: In HSE06's charge −1 a neighbouring Si has moved into the vacant site and left its own, which makes another defect. So a level between such a charge and another joins two different defects.", "HSE06": 2.99, "HISS": 3.25, "r²SCAN": 2.97}, {"member": "2 H", "note": "At mid-gap HSE06 has the charge −2 when bare, and 0 with the passivant. Bare: In HSE06's charge −1 a neighbouring Si has moved into the vacant site and left its own, which makes another defect. So a level between such a charge and another joins two different defects.", "HSE06": 5.94, "HISS": 6.41, "r²SCAN": 5.95}, {"member": "3 H", "note": "At mid-gap HSE06 has the charge −2 when bare, and 0 with the passivant. Bare: In HSE06's charge −1 a neighbouring Si has moved into the vacant site and left its own, which makes another defect. So a level between such a charge and another joins two different defects.", "HSE06": 8.85, "HISS": 9.63, "r²SCAN": 8.89}, {"member": "4 H", "note": "At mid-gap HSE06 has the charge −2 when bare, and 0 with the passivant. Bare: In HSE06's charge −1 a neighbouring Si has moved into the vacant site and left its own, which makes another defect. So a level between such a charge and another joins two different defects.", "HSE06": 11.91, "HISS": 12.78, "r²SCAN": 11.95}], "agreement": {"margin": 0.05, "all methods": {"on_each_member's_sign": {"agree": 4, "disagree": 0}, "on_each_pair's_order": {"agree": 6, "disagree": 0}}, "HISS against HSE06": {"on_each_member's_sign": {"agree": 4, "disagree": 0}, "on_each_pair's_order": {"agree": 6, "disagree": 0}, "mean_difference": 0.595, "mean_absolute_difference_as_percent_of_the_mean_size": 8.0, "mean_absolute_difference_in_changes_between_members_as_percent_of_their_mean_size": 7.2}, "r²SCAN against HSE06": {"on_each_member's_sign": {"agree": 4, "disagree": 0}, "on_each_pair's_order": {"agree": 6, "disagree": 0}, "mean_difference": 0.0175, "mean_absolute_difference_as_percent_of_the_mean_size": 0.4, "mean_absolute_difference_in_changes_between_members_as_percent_of_their_mean_size": 0.7}}}, {"quantity": "the energy that passivation takes up, in eV, with atoms exchanged with their elements and the Fermi level at mid-gap in Si₀.₅Ge₀.₅", "methods_and_checks": ["Plane-wave PAW DFT, with waves that fade out about a cutoff of 510 eV and end at 561, the one k-point (¼, ¼, ¼) and 0.01 eV of Gaussian smearing. The meta-GGA r²SCAN and the screened hybrid HSE06 each relaxed all the atoms, at a fixed lattice. The learned potential PET-MAD proposed the forms. Each defect is in its lowest held charge, and a group such as OH is whole unless a note says otherwise. A layer's band edges are calculated apart, in the same functional on a k-mesh, and lined up by the potential at its inner atoms. They are the bulk material's, and lack a thin layer's confinement, though a monolayer's are those of the lone sheet. A crystal's have r²SCAN's shift from spin–orbit coupling, which nothing else has, and a glass's lie in the tails of its bands. Against 10 measured activation energies of H₂'s reaction with dangling bonds and of the H's loss, with zero-point terms, HSE06 was 0.35 eV off on average (16% of their size). That missed our marks, but beat predicting no change between like cases. The others' mean misses were: HISS 0.36 eV (17%), r²SCAN 0.39 eV (18%). At the Si and Ge of a channel, its barriers counted from H₂ in the gas were on average 0.33 eV too low (21%), and its energies to free an H atom 0.48 eV too high (18%). Some of the measured barriers count from H₂ dissolved in the oxide, which could move that first error by 0.1 eV (6%) either way. Those are all in Si, SiGe, SiC or SiO₂, and no other material's, passivant's or step's energy was checked. r²SCAN's anharmonic X–H stretches were on average 2.6% from 12 measured ones, some of them on free surfaces. That failed our check, as it did no better between like cases than predicting no change. Against 10 measured levels of dangling bonds at Si and SiC under SiO₂, HSE06 was 0.58 eV off on average (28% of the gap). That failed our check, as it did no better between like cases than predicting no change. On Si its +1/0 levels were on average 0.31 eV too low (28%), and its 0/−1 levels 0.13 eV too high (12%). On SiC those of a C adatom over a second-layer C, which may not be the measured centre, were 2.01 eV too high (62%). Against 46 measured levels of main-group defects in bulk crystals, placed in the middle of such stacks' channels, HSE06 gave a value for 43, and was 0.13 eV off on average (7% of the gap). That missed our marks, but beat predicting no change between like cases. Against 24 measured levels of transition metals placed likewise, HSE06 was 0.18 eV off on average (13% of the gap). That passed our check. Against 7 measured valence offsets of heterojunctions, HSE06 was 0.12 eV off on average (23% of their size). That missed our marks, but beat predicting no change between like cases. HSE06's isotropic hyperfine couplings were a median of 22% from 9 measured ones. That missed our marks, but beat predicting no change between like cases. For Si₀.₅Ge₀.₅ on Si(001), the HSE06 barrier for holes from Si₀.₅Ge₀.₅ into Si, as a mean over its interfaces, is 0.15 eV (42%) over one laboratory's measurement."], "members": [{"member": "H", "note": "At mid-gap HSE06 has the charge −2 when bare, and −1 with the passivant. Bare: In HSE06's charge −1 a neighbouring Si has moved into the vacant site and left its own, which makes another defect. So a level between such a charge and another joins two different defects.", "HSE06": -0.72, "HISS": -0.98, "r²SCAN": -0.64}, {"member": "2 H", "note": "At mid-gap HSE06 has the charge −2 when bare, and 0 with the passivant. Bare: In HSE06's charge −1 a neighbouring Si has moved into the vacant site and left its own, which makes another defect. So a level between such a charge and another joins two different defects.", "HSE06": -1.41, "HISS": -1.88, "r²SCAN": -1.28}, {"member": "3 H", "note": "At mid-gap HSE06 has the charge −2 when bare, and 0 with the passivant. Bare: In HSE06's charge −1 a neighbouring Si has moved into the vacant site and left its own, which makes another defect. So a level between such a charge and another joins two different defects.", "HSE06": -2.05, "HISS": -2.84, "r²SCAN": -1.89}, {"member": "4 H", "note": "At mid-gap HSE06 has the charge −2 when bare, and 0 with the passivant. Bare: In HSE06's charge −1 a neighbouring Si has moved into the vacant site and left its own, which makes another defect. So a level between such a charge and another joins two different defects.", "HSE06": -2.85, "HISS": -3.74, "r²SCAN": -2.61}], "agreement": {"margin": 0.05, "all methods": {"on_each_member's_sign": {"agree": 4, "disagree": 0}, "on_each_pair's_order": {"agree": 6, "disagree": 0}}, "HISS against HSE06": {"on_each_member's_sign": {"agree": 4, "disagree": 0}, "on_each_pair's_order": {"agree": 6, "disagree": 0}, "mean_difference": -0.603, "mean_absolute_difference_as_percent_of_the_mean_size": 34.3, "mean_absolute_difference_in_changes_between_members_as_percent_of_their_mean_size": 31.4}, "r²SCAN against HSE06": {"on_each_member's_sign": {"agree": 4, "disagree": 0}, "on_each_pair's_order": {"agree": 6, "disagree": 0}, "mean_difference": 0.152, "mean_absolute_difference_as_percent_of_the_mean_size": 8.7, "mean_absolute_difference_in_changes_between_members_as_percent_of_their_mean_size": 7.3}}}, {"quantity": "the level +1/0 with the passivant, in eV over the valence edge of Si₀.₅Ge₀.₅", "methods_and_checks": ["Plane-wave PAW DFT, with waves that fade out about a cutoff of 510 eV and end at 561, the one k-point (¼, ¼, ¼) and 0.01 eV of Gaussian smearing. The meta-GGA r²SCAN and the screened hybrid HSE06 each relaxed all the atoms, at a fixed lattice. The learned potential PET-MAD proposed the forms. Each defect is in its lowest held charge, and a group such as OH is whole unless a note says otherwise. A layer's band edges are calculated apart, in the same functional on a k-mesh, and lined up by the potential at its inner atoms. They are the bulk material's, and lack a thin layer's confinement, though a monolayer's are those of the lone sheet. A crystal's have r²SCAN's shift from spin–orbit coupling, which nothing else has, and a glass's lie in the tails of its bands. Against 10 measured activation energies of H₂'s reaction with dangling bonds and of the H's loss, with zero-point terms, HSE06 was 0.35 eV off on average (16% of their size). That missed our marks, but beat predicting no change between like cases. The others' mean misses were: HISS 0.36 eV (17%), r²SCAN 0.39 eV (18%). At the Si and Ge of a channel, its barriers counted from H₂ in the gas were on average 0.33 eV too low (21%), and its energies to free an H atom 0.48 eV too high (18%). Some of the measured barriers count from H₂ dissolved in the oxide, which could move that first error by 0.1 eV (6%) either way. Those are all in Si, SiGe, SiC or SiO₂, and no other material's, passivant's or step's energy was checked. r²SCAN's anharmonic X–H stretches were on average 2.6% from 12 measured ones, some of them on free surfaces. That failed our check, as it did no better between like cases than predicting no change. Against 10 measured levels of dangling bonds at Si and SiC under SiO₂, HSE06 was 0.58 eV off on average (28% of the gap). That failed our check, as it did no better between like cases than predicting no change. On Si its +1/0 levels were on average 0.31 eV too low (28%), and its 0/−1 levels 0.13 eV too high (12%). On SiC those of a C adatom over a second-layer C, which may not be the measured centre, were 2.01 eV too high (62%). Against 46 measured levels of main-group defects in bulk crystals, placed in the middle of such stacks' channels, HSE06 gave a value for 43, and was 0.13 eV off on average (7% of the gap). That missed our marks, but beat predicting no change between like cases. Against 24 measured levels of transition metals placed likewise, HSE06 was 0.18 eV off on average (13% of the gap). That passed our check. Against 7 measured valence offsets of heterojunctions, HSE06 was 0.12 eV off on average (23% of their size). That missed our marks, but beat predicting no change between like cases. HSE06's isotropic hyperfine couplings were a median of 22% from 9 measured ones. That missed our marks, but beat predicting no change between like cases. For Si₀.₅Ge₀.₅ on Si(001), the HSE06 barrier for holes from Si₀.₅Ge₀.₅ into Si, as a mean over its interfaces, is 0.15 eV (42%) over one laboratory's measurement."], "members": [{"member": "H", "note": "Bare: In HSE06's charge −1 a neighbouring Si has moved into the vacant site and left its own, which makes another defect. So a level between such a charge and another joins two different defects.", "HSE06": -0.26, "HISS": -0.21, "TASK": -0.37, "r²SCAN": -0.34}, {"member": "3 H", "note": "Bare: In HSE06's charge −1 a neighbouring Si has moved into the vacant site and left its own, which makes another defect. So a level between such a charge and another joins two different defects.", "HSE06": -0.29, "HISS": -0.25, "TASK": -0.42, "r²SCAN": -0.41}], "agreement": {"margin": 0.05, "HISS against HSE06": {"on_each_member's_sign": {"agree": 2, "disagree": 0}, "on_each_pair's_order": {"agree": 0, "disagree": 0, "too_close_to_tell": 1}, "mean_difference": 0.045, "mean_absolute_difference_as_percent_of_the_mean_size": 16.4, "mean_absolute_difference_in_changes_between_members_as_percent_of_their_mean_size": null}, "TASK against HSE06": {"on_each_member's_sign": {"agree": 2, "disagree": 0}, "on_each_pair's_order": {"agree": 0, "disagree": 0, "too_close_to_tell": 1}, "mean_difference": -0.12, "mean_absolute_difference_as_percent_of_the_mean_size": 43.6, "mean_absolute_difference_in_changes_between_members_as_percent_of_their_mean_size": null}, "r²SCAN against HSE06": {"on_each_member's_sign": {"agree": 2, "disagree": 0}, "on_each_pair's_order": {"agree": 0, "disagree": 0, "too_close_to_tell": 1}, "mean_difference": -0.1, "mean_absolute_difference_as_percent_of_the_mean_size": 36.4, "mean_absolute_difference_in_changes_between_members_as_percent_of_their_mean_size": null}}}, {"quantity": "the level 0/−1 with the passivant, in eV over the valence edge of Si₀.₅Ge₀.₅", "methods_and_checks": ["Plane-wave PAW DFT, with waves that fade out about a cutoff of 510 eV and end at 561, the one k-point (¼, ¼, ¼) and 0.01 eV of Gaussian smearing. The meta-GGA r²SCAN and the screened hybrid HSE06 each relaxed all the atoms, at a fixed lattice. The learned potential PET-MAD proposed the forms. Each defect is in its lowest held charge, and a group such as OH is whole unless a note says otherwise. A layer's band edges are calculated apart, in the same functional on a k-mesh, and lined up by the potential at its inner atoms. They are the bulk material's, and lack a thin layer's confinement, though a monolayer's are those of the lone sheet. A crystal's have r²SCAN's shift from spin–orbit coupling, which nothing else has, and a glass's lie in the tails of its bands. Against 10 measured activation energies of H₂'s reaction with dangling bonds and of the H's loss, with zero-point terms, HSE06 was 0.35 eV off on average (16% of their size). That missed our marks, but beat predicting no change between like cases. The others' mean misses were: HISS 0.36 eV (17%), r²SCAN 0.39 eV (18%). At the Si and Ge of a channel, its barriers counted from H₂ in the gas were on average 0.33 eV too low (21%), and its energies to free an H atom 0.48 eV too high (18%). Some of the measured barriers count from H₂ dissolved in the oxide, which could move that first error by 0.1 eV (6%) either way. Those are all in Si, SiGe, SiC or SiO₂, and no other material's, passivant's or step's energy was checked. r²SCAN's anharmonic X–H stretches were on average 2.6% from 12 measured ones, some of them on free surfaces. That failed our check, as it did no better between like cases than predicting no change. Against 10 measured levels of dangling bonds at Si and SiC under SiO₂, HSE06 was 0.58 eV off on average (28% of the gap). That failed our check, as it did no better between like cases than predicting no change. On Si its +1/0 levels were on average 0.31 eV too low (28%), and its 0/−1 levels 0.13 eV too high (12%). On SiC those of a C adatom over a second-layer C, which may not be the measured centre, were 2.01 eV too high (62%). Against 46 measured levels of main-group defects in bulk crystals, placed in the middle of such stacks' channels, HSE06 gave a value for 43, and was 0.13 eV off on average (7% of the gap). That missed our marks, but beat predicting no change between like cases. Against 24 measured levels of transition metals placed likewise, HSE06 was 0.18 eV off on average (13% of the gap). That passed our check. Against 7 measured valence offsets of heterojunctions, HSE06 was 0.12 eV off on average (23% of their size). That missed our marks, but beat predicting no change between like cases. HSE06's isotropic hyperfine couplings were a median of 22% from 9 measured ones. That missed our marks, but beat predicting no change between like cases. For Si₀.₅Ge₀.₅ on Si(001), the HSE06 barrier for holes from Si₀.₅Ge₀.₅ into Si, as a mean over its interfaces, is 0.15 eV (42%) over one laboratory's measurement."], "members": [{"member": "H", "note": "Bare: In HSE06's charge −1 a neighbouring Si has moved into the vacant site and left its own, which makes another defect. So a level between such a charge and another joins two different defects.", "HSE06": 0.26, "HISS": 0.59, "TASK": 0.18, "r²SCAN": 0.09}, {"member": "2 H", "note": "Bare: In HSE06's charge −1 a neighbouring Si has moved into the vacant site and left its own, which makes another defect. So a level between such a charge and another joins two different defects.", "HSE06": 0.41, "HISS": 0.54, "TASK": 0.31, "r²SCAN": 0.17}, {"member": "3 H", "note": "Bare: In HSE06's charge −1 a neighbouring Si has moved into the vacant site and left its own, which makes another defect. So a level between such a charge and another joins two different defects.", "HSE06": 0.41, "HISS": 0.7, "TASK": 0.4, "r²SCAN": 0.24}], "agreement": {"margin": 0.05, "HISS against HSE06": {"on_each_member's_sign": {"agree": 3, "disagree": 0}, "on_each_pair's_order": {"agree": 1, "disagree": 0, "too_close_to_tell": 2}, "mean_difference": 0.25, "mean_absolute_difference_as_percent_of_the_mean_size": 69.4, "mean_absolute_difference_in_changes_between_members_as_percent_of_their_mean_size": 133.3}, "TASK against HSE06": {"on_each_member's_sign": {"agree": 3, "disagree": 0}, "on_each_pair's_order": {"agree": 2, "disagree": 0, "too_close_to_tell": 1}, "mean_difference": -0.0633, "mean_absolute_difference_as_percent_of_the_mean_size": 17.6, "mean_absolute_difference_in_changes_between_members_as_percent_of_their_mean_size": 60.0}, "r²SCAN against HSE06": {"on_each_member's_sign": {"agree": 3, "disagree": 0}, "on_each_pair's_order": {"agree": 2, "disagree": 0, "too_close_to_tell": 1}, "mean_difference": -0.193, "mean_absolute_difference_as_percent_of_the_mean_size": 53.7, "mean_absolute_difference_in_changes_between_members_as_percent_of_their_mean_size": 46.7}}}, {"quantity": "the level −1/−2 with the passivant, in eV over the valence edge of Si₀.₅Ge₀.₅", "methods_and_checks": ["Plane-wave PAW DFT, with waves that fade out about a cutoff of 510 eV and end at 561, the one k-point (¼, ¼, ¼) and 0.01 eV of Gaussian smearing. The meta-GGA r²SCAN and the screened hybrid HSE06 each relaxed all the atoms, at a fixed lattice. The learned potential PET-MAD proposed the forms. Each defect is in its lowest held charge, and a group such as OH is whole unless a note says otherwise. A layer's band edges are calculated apart, in the same functional on a k-mesh, and lined up by the potential at its inner atoms. They are the bulk material's, and lack a thin layer's confinement, though a monolayer's are those of the lone sheet. A crystal's have r²SCAN's shift from spin–orbit coupling, which nothing else has, and a glass's lie in the tails of its bands. Against 10 measured activation energies of H₂'s reaction with dangling bonds and of the H's loss, with zero-point terms, HSE06 was 0.35 eV off on average (16% of their size). That missed our marks, but beat predicting no change between like cases. The others' mean misses were: HISS 0.36 eV (17%), r²SCAN 0.39 eV (18%). At the Si and Ge of a channel, its barriers counted from H₂ in the gas were on average 0.33 eV too low (21%), and its energies to free an H atom 0.48 eV too high (18%). Some of the measured barriers count from H₂ dissolved in the oxide, which could move that first error by 0.1 eV (6%) either way. Those are all in Si, SiGe, SiC or SiO₂, and no other material's, passivant's or step's energy was checked. r²SCAN's anharmonic X–H stretches were on average 2.6% from 12 measured ones, some of them on free surfaces. That failed our check, as it did no better between like cases than predicting no change. Against 10 measured levels of dangling bonds at Si and SiC under SiO₂, HSE06 was 0.58 eV off on average (28% of the gap). That failed our check, as it did no better between like cases than predicting no change. On Si its +1/0 levels were on average 0.31 eV too low (28%), and its 0/−1 levels 0.13 eV too high (12%). On SiC those of a C adatom over a second-layer C, which may not be the measured centre, were 2.01 eV too high (62%). Against 46 measured levels of main-group defects in bulk crystals, placed in the middle of such stacks' channels, HSE06 gave a value for 43, and was 0.13 eV off on average (7% of the gap). That missed our marks, but beat predicting no change between like cases. Against 24 measured levels of transition metals placed likewise, HSE06 was 0.18 eV off on average (13% of the gap). That passed our check. Against 7 measured valence offsets of heterojunctions, HSE06 was 0.12 eV off on average (23% of their size). That missed our marks, but beat predicting no change between like cases. HSE06's isotropic hyperfine couplings were a median of 22% from 9 measured ones. That missed our marks, but beat predicting no change between like cases. For Si₀.₅Ge₀.₅ on Si(001), the HSE06 barrier for holes from Si₀.₅Ge₀.₅ into Si, as a mean over its interfaces, is 0.15 eV (42%) over one laboratory's measurement."], "members": [{"member": "H", "note": "Bare: In HSE06's charge −1 a neighbouring Si has moved into the vacant site and left its own, which makes another defect. So a level between such a charge and another joins two different defects.", "HSE06": 0.74, "HISS": 0.89, "TASK": 0.7, "r²SCAN": 0.48}, {"member": "2 H", "note": "Bare: In HSE06's charge −1 a neighbouring Si has moved into the vacant site and left its own, which makes another defect. So a level between such a charge and another joins two different defects.", "HSE06": 0.79, "HISS": 1.06, "TASK": 0.78}]}]}